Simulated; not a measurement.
{"subject": "Diffusion of one O adatom on monolayer MoS₂", "series": ["Adatoms on monolayer MoS₂, in which the adatom changes", "O adatoms on free-standing monolayers, in which the monolayer changes"], "substrate": "The cell has Mo₁₆S₃₂ and one adatom, in 12.69 × 12.69 Å at 60°, and is 18.6 Å high. The sheet is free-standing, with no atom held, and its unstrained r²SCAN+rVV10 lattice constant is 3.172 Å. The clean slab was relaxed in each semilocal method, also from one random shake, which found nothing lower by over 0.02 eV.", "method": {"r²SCAN+rVV10": "Plane-wave PAW in the DFT code, with a cutoff of 570 eV (the middle of a smooth one), 2 × 2 k-points centred on Γ, Gaussian smearing of 0.01 eV extrapolated to zero, and a dipole correction. Spin is collinear, with a free moment. Each site and saddle is converged to 0.03 eV/Å on DFT's own forces, and each saddle's DFT curvature along its path is negative or nearly zero, unless a doubt says otherwise. Forces had an SCF tolerance of 1e-6 eV an atom, which is looser than the default. Each energy had the default, and the program's search for lower electronic states.", "rev-vdW-DF2": "Converged in the same way at its own lattice constant (-0.1%), with a cutoff of 510 eV. r²SCAN+rVV10's points didn't give its barriers, so it had a search of its own, from those paths.", "PBEsol": "Converged in the same way at its own lattice constant (-1.0%), with a cutoff of 510 eV. r²SCAN+rVV10's points didn't give its barriers, so it had a search of its own, from those paths.", "HSE06+D3(BJ)": "Single points on r²SCAN+rVV10's structures, at 510 eV, with the search for lower electronic states. D3 has its published weights, under which its coefficients can jump along a path, so the barriers are HSE06's without it. Only each route's highest saddle was repeated.", "search": "The learned potential PET-MAD-S v1.6.0, corrected to this case's 22 r²SCAN+rVV10 points, proposed the structures. From 6 unlike places it found 3 sites and traced 4 paths between sites. Exchange with the surface's atoms isn't covered. Every energy here is DFT's, but which sites a saddle joins, and the stability of each point in other directions, rest on that corrected potential.", "left_out": "The energies have no zero-point or thermal part, and no spin–orbit coupling. The cell is neutral, and the surface has no defects but those named."}, "known_errors": ["Against 87 measured barriers on flat faces, mostly of metals, r²SCAN+rVV10's median error is 26% (0.08 eV), more often too high than too low, which misses our mark of 20%. Between cases that share an adatom or a substrate and differ by over 0.1 eV, it has the right order in 169 of 186 pairs, with a mean error of 47% of the mean difference. The measurements have errors too, and those of different laboratories sometimes differ severalfold. Only 9 of them aren't on metals (Ge(001), Si(001), TiO2(110), graphene), and there the median error is 31% (0.09 eV), or 26% in PBEsol.", "Against 26 measured adsorption energies of metal atoms, nearly all on metals, r²SCAN+rVV10's median error is 26% (0.53 eV; always guessing the measured median gives 15%), and it binds too strongly in 21. That misses our mark of 10%.", "A harder search from other starts, begun on another potential, was made for 10 random cases of this sort. It changed 1 of 8 barriers by over 0.03 eV (+0.03 eV), and 1 more had a value in only one of the searches. Rearranged structures are only met by chance, and it met one over 0.1 eV below the usual search's lowest in none of those cases. In one its lowest site was 0.4 eV (15%) higher.", "In 5 random cases on sheets, a wider cell changed barriers by a mean of 0.01 eV (2% of their mean size) and at most 0.02 eV, and adsorption energies by a mean of 0.03 eV (1% of their mean size) and at most 0.08 eV. In 1 case the larger cell gave no barrier."], "meanings": "An adsorption energy is from the clean slab and the free atom, and is negative where the atom binds. A barrier for hopping is the highest saddle on the lowest route that was found from the adatom's lowest site to a copy of it, less that site's energy. A structure counts as rearranged, and not as a site, if an atom of the slab has left its place, or if the adatom lies over 2 Å below where it would touch the slab from above (by covalent radii).", "energies_eV": {"adsorption energy": {"r²SCAN+rVV10": -3.399, "rev-vdW-DF2": -3.649, "PBEsol": -4.026, "HSE06+D3(BJ)": -3.211}}, "not_found": ["r²SCAN+rVV10 has no barrier for hopping in the easiest direction, as it didn't converge on a saddle at the top of the path.", "rev-vdW-DF2 has no barrier for hopping in the easiest direction, as it didn't converge on a saddle at the top of the path.", "PBEsol has no barrier for hopping in the easiest direction, as it didn't converge on a saddle at the top of the path."], "agreement_between_methods": ["The adsorption energy spans 0.815 eV among these 4 methods, or 23% of their mean size.", "They agree on the sign of each energy that more than one of them gives."], "sites_and_saddles_in_r²SCAN+rVV10": {"lowest site": {"place": "the site above S", "nearest_neighbours_A": "1 S at 1.47", "height_over_the_clean_slab's_outermost_atom_A": 1.36, "most_displaced_atom_of_the_slab": "S, by 0.11 Å", "adatom's_Bader_charge_e": -1.22, "adatom's_Hirshfeld_moment_muB": 0.0, "highest_filled_and_lowest_empty_level_at_the_sampled_k_points_from_the_vacuum_eV": {"r²SCAN+rVV10": [-6.46, -4.5], "HSE06+D3(BJ)": [-6.75, -4.33]}, "atoms_around_the_adatom_A": "O 0.00 0.00 0.00; S 0.00 0.00 -1.47; S 3.17 0.00 -1.36; S 1.58 -2.74 -1.36; S 1.58 2.75 -1.36; S -1.58 2.75 -1.36; S -1.59 -2.74 -1.36; S -3.17 0.00 -1.36; Mo 1.61 -0.93 -2.94; Mo 0.00 1.87 -2.94; Mo -1.62 -0.93 -2.94"}}, "in_the_other_searches": {"rev-vdW-DF2": {"lowest site": {"place": "the site above S", "nearest_neighbours_A": "1 S at 1.49", "size_of_the_adatom's_moment_muB": 0.0}}, "PBEsol": {"lowest site": {"place": "the site above S", "nearest_neighbours_A": "1 S at 1.48", "size_of_the_adatom's_moment_muB": 0.0}}}, "clean_surface": {"band_edges_on_a_Γ_centred_3x3_mesh_from_the_vacuum_eV": {"r²SCAN+rVV10": [-6.16, -4.39], "HSE06+D3(BJ)": [-6.38, -4.23]}, "the_same_at_the_k_points_of_the_adatom's_runs,_which_can_miss_the_edges": {"r²SCAN+rVV10": [-6.16, -4.2], "HSE06+D3(BJ)": [-6.42, -4.01]}}, "free_atom": {"moment_muB": {"r²SCAN+rVV10": 2.0, "rev-vdW-DF2": 2.0, "PBEsol": 2.0, "HSE06+D3(BJ)": 2.0}}, "run_times": ["r²SCAN+rVV10 scan of a sheet's lattice constant in the DFT code (3 atoms): 13 s on 8 vCPUs (AMD EPYC).", "r²SCAN+rVV10 relaxation of a clean slab (48 atoms): 111 s on 16 vCPUs (AMD EPYC).", "search for sites and paths on the learned potential PET-MAD-S v1.6.0 (49 atoms): 141 s on 8 vCPUs (AMD EPYC).", "r²SCAN+rVV10 single points that steer the search in the DFT code, 4 runs (49 atoms): 99 to 380 s each on 16 vCPUs (AMD EPYC, Intel Xeon, Intel Xeon 6975P-C).", "search for sites and paths on the learned potential PET-MAD-S v1.6.0, corrected to the DFT points so far, 12 runs (49 atoms): 135 to 650 s each on 8 vCPUs (AMD EPYC, Intel Xeon).", "r²SCAN+rVV10 points that settle a minimum, and its search for lower states, in the DFT code (49 atoms): 589 s on 16 vCPUs (AMD EPYC 9755).", "r²SCAN+rVV10 points that settle a saddle, and its search for lower states, in the DFT code, 2 runs (49 atoms): 559 to 875 s each on 16 vCPUs (Intel Xeon).", "r²SCAN+rVV10 single point of a clean slab, with the search for lower states, in the DFT code (48 atoms): 135 s on 16 vCPUs (AMD EPYC).", "r²SCAN+rVV10 states of a free atom in the DFT code (1 atoms): 51 s on 8 vCPUs (AMD EPYC).", "r²SCAN+rVV10 single point of a clean slab, for its band edges, in the DFT code (48 atoms): 6 s on one H200.", "rev-vdW-DF2 scan of a sheet's lattice constant in the DFT code (3 atoms): 16 s on 8 vCPUs (AMD EPYC).", "rev-vdW-DF2 relaxation of a clean slab, 2 runs (48 atoms): 12 to 43 s each on 16 vCPUs (AMD EPYC).", "rev-vdW-DF2 single point of a clean slab, with the search for lower states, in the DFT code (48 atoms): 114 s on 16 vCPUs (AMD EPYC 9755).", "rev-vdW-DF2 states of a free atom in the DFT code (1 atoms): 38 s on 8 vCPUs (AMD EPYC).", "rev-vdW-DF2 points that settle a minimum, and its search for lower states, in the DFT code (49 atoms): 251 s on 16 vCPUs (Intel Xeon).", "rev-vdW-DF2 single points that steer the search in the DFT code, 4 runs (49 atoms): 37 to 134 s each on 16 vCPUs (AMD EPYC, Intel Xeon).", "rev-vdW-DF2 points that settle a saddle, and its search for lower states, in the DFT code, 2 runs (49 atoms): 242 to 260 s each on 16 vCPUs (Intel Xeon, Intel Xeon 6975P-C).", "PBEsol scan of a sheet's lattice constant in the DFT code (3 atoms): 12 s on 8 vCPUs (AMD EPYC).", "PBEsol relaxation of a clean slab, 2 runs (48 atoms): 7 to 41 s each on 16 vCPUs (AMD EPYC).", "PBEsol single point of a clean slab, with the search for lower states, in the DFT code (48 atoms): 85 s on 16 vCPUs (AMD EPYC 9755).", "PBEsol states of a free atom in the DFT code (1 atoms): 16 s on 8 vCPUs (AMD EPYC).", "PBEsol points that settle a minimum, and its search for lower states, in the DFT code (49 atoms): 73 s on 16 vCPUs (AMD EPYC).", "PBEsol single points that steer the search in the DFT code, 3 runs (49 atoms): 42 to 166 s each on 16 vCPUs (AMD EPYC, Intel Xeon, Intel Xeon 6975P-C).", "PBEsol points that settle a saddle, and its search for lower states, in the DFT code, 2 runs (49 atoms): 142 to 365 s each on 16 vCPUs (AMD EPYC).", "HSE06+D3(BJ) single point of a clean slab, with the search for lower states, in the DFT code (48 atoms): 1,044 s on 32 vCPUs (AMD EPYC 9755).", "HSE06+D3(BJ) states of a free atom in the DFT code (1 atoms): 41 s on 8 vCPUs (AMD EPYC).", "HSE06+D3(BJ) single point of a clean slab, for its band edges, in the DFT code (48 atoms): 9 s on one H100.", "HSE06+D3(BJ) single points, with the search for lower states, in the DFT code (49 atoms): 738 s on 32 vCPUs (AMD EPYC 9755)."]}